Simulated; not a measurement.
{"formula": "Pb5ZrTi4O15", "space_group": "Cmm2", "property": "Seebeck coefficient against doping and temperature", "of": {"carriers": "holes"}, "method": {"name": "Boltzmann equation at a constant relaxation time, on HSE06's bands with spin–orbit coupling, as our own script fitted them to its levels and r²SCAN's", "program": "The DFT code and BoltzTraP2 26.3.1", "known_error": "In our only tests with gaps over 1 eV in r²SCAN, on three oxides and TiCoSb, whose gaps reach 2.2 eV, it fell short of all 14 measured coefficients, typically by a third."}, "notes": ["BoltzTraP2 interpolated the bands from 296 k-points that symmetry leaves distinct, and misses further points near the edges by about 3 meV.", "Each mass is that of one parabolic band with as many holes and the same conductivity or Seebeck coefficient.", "The values without an axis are for grains of all orientations side by side.", "While one sign of carrier conducts, the coefficient depends on how the relaxation time changes with energy, and not on its length. The second set of values has scattering in proportion to the density of states, which in doped crystals missed measurements by more, nearly always falling short, and sometimes had the wrong sign.", "The highest power factor is sought among the dopings of 10¹⁷ to 10²¹ per cm³ that give the coefficient the carriers' own sign, and leave the Fermi level within 0.5 eV of the gap.", "Doping only moves the Fermi level in the static crystal's bands, which is crude at 10²¹ per cm³. Phonon drag and polarons are left out, and whether the crystal can be so doped or so heated isn't calculated.", "The remaining notes are on the crystal's structure and ground state.", "The gap in r²SCAN is typically 20 to 30% too narrow, by our tests."], "caution": "Some of these results are doubtful; see the notes after them.", "values": {"seebeck_coefficient_microvolt_per_K": null}, "structure": {"cell": {"a": 5.526, "b": 27.645, "c": 4.381}, "sites": [["Pb", "2a", 0, 0, 0], ["Pb", "4e", 0, 0.2004, -0.0056], ["Pb", "4e", 0, 0.3974, 0.9962], ["Zr", "2b", 0, 0.5, 0.4433], ["Ti", "4e", 0, 0.1025, 0.4478], ["Ti", "4e", 0, 0.2991, 0.4461], ["O", "2b", 0, 0.5, 0.8924], ["O", "4c", 0.25, 0.25, 0.3507], ["O", "4e", 0, 0.103, 0.8459], ["O", "4e", 0, 0.2997, 0.8443], ["O", "8f", 0.2403, 0.0529, 0.3517], ["O", "8f", 0.2484, 0.3485, 0.3477]], "relaxed_in": "r²SCAN", "starting_structure": "a calculated one from the Materials Project"}, "ground_state": {"method": "r²SCAN", "program": "dft", "energy_above_hull_meV_per_atom": 10, "magnetic_order": "none"}, "notes_on_the_results": {"notes": ["The fit to HSE06's levels misses by more than our check allows. So the figures are only a guide, and aren't counted as this crystal's values.", "The bands are r²SCAN's, corrected by a fit to HSE06's own levels at 60 k-points. Near the edges the fit misses a point that is left out of it by about 32 meV, on average.", "The bands have a gap of 3.17 eV, against a gap of 2.27 eV in r²SCAN with spin–orbit coupling.", "Within 0.3 eV of their top, the valence bands have maxima at the zone-boundary point k = (0.5, 0.5, 0) (2 valleys). Here k is in the reciprocal axes of the conventional cell. Near the conduction band's bottom the fit misses one of HSE06's own levels by 132 meV. Valleys with a barrier of under 15 meV between them count as one."]}, "run_times": {"this_property": ["r²SCAN+SOC single point with band energies, 10 runs (25 atoms, 30 k-points): from 25 s (bands at 6 k-points) to 83 s (bands at 50 k-points) on 16 vCPUs (AMD EPYC), summing to 9.8 min.", "Gaussian-process model of a hybrid's correction to the bands, 5 runs: 2 to 4 s each on 4 vCPUs (AMD EPYC), summing to 16 s.", "HSE06+SOC single point with band energies, 8 runs (25 atoms, 12 k-points, light settings): from 1.7 min (bands at 6 k-points) to 2.5 min (bands at 9 k-points) on 32 vCPUs (AMD EPYC), summing to 15 min.", "BoltzTraP2, band interpolation and Boltzmann transport (25 atoms, 28 bands, 296 irreducible k-points): 13 s on 4 vCPUs (AMD EPYC).", "BoltzTraP2, band interpolation and search for valleys (25 atoms, 28 bands, 296 irreducible k-points): 8 s on 4 vCPUs (AMD EPYC).", "Together these used 11 vCPU-hours."]}}